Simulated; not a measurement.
{"fragment": "F", "formula": "F", "face": "C54-TiSi₂(111)", "about": "Part of a network of reactions for the thermal atomic layer deposition of TiSi2 on itself. The slab was cut from the crystal at rev-vdW-DF2's lattice (a = 4.805, b = 8.267, c = 8.541 Å), and is 6.9 Å thick, with its lowest 42% of atoms held and Si outermost. In rev-vdW-DF2 it had the lowest surface energy of 26 endings of 9 low-index faces that aren't polar, each in its smallest cell, at chemical potentials midway between those of the film's equilibria with its two neighbouring solids. In rev-vdW-DF2's tests of this slab with Cl, CO and an adatom, a finer k-mesh than the energies' moved an energy of adsorption by up to 0.01 eV (1.1%), a wider cell (where the site was the same) by 0.006 eV (0.5%), and more held layers by 0.04 eV (3.5%), where the percentages are of those energies' mean size. The film is taken to be this form of the crystal, though it may grow in another, or be amorphous.", "method": "Plane-wave PAW DFT. rev-vdW-DF2 made the structures and vibrations, from starts that learned potentials proposed, and r²SCAN+rVV10, optB88-vdW and RPBE are single points on those structures. optB88-vdW is close kin to rev-vdW-DF2, so their agreement shows little, and RPBE has no dispersion, so it binds large fragments too weakly. A star marks what is adsorbed. Each fragment is alone in its cell on a clean face, where a film that grows is crowded and rough. Energies are electronic, with no zero-point energy unless they say so. The slab is Ti24Si48, with its lowest 30 atoms held, in a cell of 1.36 nm² by 22.5 Å, with a dipole correction. Its k-mesh is 2×2 shifted for structures and 3×3 for energies, which are extrapolated from a Gaussian smearing of 0.2 eV. Each energy had a search for lower electronic states. rev-vdW-DF2's also tested for a magnet, and the other methods have spin only where it found one. Free molecules and solids were relaxed in rev-vdW-DF2 too, in cells and meshes of their own, and each method has one cutoff for them and the slab. Atoms count as bonded within 1.22 times the sum of their covalent radii plus 0.1 Å, and hollows of different stacking aren't told apart. Wavenumbers are with the slab held still, so by the reduced mass the stretch of a bond to one of its atoms is too low, by up to about half where that atom is much the lighter.", "search": "The learned potential PET-MAD relaxed 32 starts, which were made by docking it at random sites. Another learned potential relaxed 48 more starts. DFT relaxed 3 of the proposed structures.", "known_errors": ["Against 9 binding energies of H, O and small molecules on Ru, Rh and Ir, derived from measurements, the mean absolute error was 0.33 eV (29% of the mean size) in rev-vdW-DF2, 0.49 (43%) in r²SCAN+rVV10, 0.33 (29%) in optB88-vdW and 0.29 (25%) in RPBE. In rev-vdW-DF2, all of them were too strong. RPBE's error is mostly that of NH₃ and two alkanes, which it binds too weakly or not at all. In rev-vdW-DF2, 7 differences between them of over 0.2 eV (0.61 on average) were 25% off, and 100% had the right sign. So rev-vdW-DF2 missed our pass mark (0.2 eV and 25%, with differences under 50% off and 85% right in sign). Trends between faces are barely tested. No measured case had a halogen, a precursor or a large ligand, or was on Mo or a compound.", "A random 75 early fragments were searched again, about three times as hard and from another seed. In rev-vdW-DF2 that found a state over 0.1 eV lower (3% of a mean formation energy) in 6 of them, by at most 0.8 eV. The larger ones among them had had about 50 to 65 starts on PET-MAD, where later ones have 112."], "adsorption_energy_eV": {"reaction": "F(g) → F*", "unpaired_electrons_in_the_gas": 1, "rev-vdW-DF2": -5.02, "r²SCAN+rVV10": -4.85, "optB88-vdW": -5.01, "RPBE": -4.68, "range": "0.34 eV, 7% of their mean size (0.17 eV without RPBE)", "signs": "agree"}, "formation_energy_eV": {"reaction": "HF(g) → F* + 0.5 H2(g)", "rev-vdW-DF2": -1.13, "r²SCAN+rVV10": -1.17, "optB88-vdW": -1.22, "RPBE": -0.99, "range": "0.23 eV, 20% of their mean size (0.09 eV without RPBE)", "signs": "agree"}, "desorption": {"about": "Whole, by detailed balance with an ideal gas, assuming that every collision sticks with no barrier, on 15 sites a nm². It may react sooner. The adsorbate's atoms vibrate harmonically on a rigid slab, with imaginary modes and those under 50 cm⁻¹ raised to that, which understates the entropy of what is loosely bound.", "°C": [200, 300, 400], "rev-vdW-DF2_zero_point_change_on_adsorbing_eV": 0.05, "free_energy_of_adsorption_at_10_Pa_eV": {"rev-vdW-DF2": [-4.02, -3.82, -3.62], "r²SCAN+rVV10": [-3.85, -3.65, -3.44], "optB88-vdW": [-4.01, -3.81, -3.61], "RPBE": [-3.68, -3.48, -3.27]}, "log10_rate_constant_per_s": {"rev-vdW-DF2": [-38.6, -29.4, -22.9], "r²SCAN+rVV10": [-36.7, -27.8, -21.6], "optB88-vdW": [-38.5, -29.3, -22.8], "RPBE": [-34.9, -26.3, -20.3], "range": [3.7, 3.1, 2.6], "range_without_RPBE": [1.9, 1.6, 1.3]}}, "in_rev-vdW-DF2": {"bonded": "F to 1 Si", "bonds_to_the_slab_Å": {"F1–Si(s)": [1.64]}, "bader_charge_e": -0.87, "work_function_eV": {"clean": 4.68, "with_it": 4.95}, "largest_move_of_a_slab_atom_Å": 0.26, "wavenumbers_cm-1": "89 115 590", "poses_and_their_eV_above_it_on_the_structures_mesh": [["F to 1 Si", 0.0], ["F to 1 Si and 1 Ti", 0.2], ["F to 1 Si", 0.22]], "structure_Å": "F1 0.00 0.00 1.81; Si(s) -0.19 0.21 0.20"}, "run_times": ["a search for a fragment's poses with the learned potential PET-MAD (73 atoms): 71 s on 16 vCPUs (AMD EPYC).", "relaxations with a learned potential, and not DFT (73 atoms): 7 s on one shared H100.", "rev-vdW-DF2 relaxation of a slab, 4 runs (72 to 73 atoms): 25 to 66 s each on 16 vCPUs (AMD EPYC).", "rev-vdW-DF2 single point on a slab, with a search for lower electronic states, 3 runs (72 to 73 atoms): 15 to 266 s each on 16 vCPUs (AMD EPYC).", "r²SCAN+rVV10 single point on a slab, with a search for lower electronic states, 2 runs (72 to 73 atoms): 68 to 138 s each on 16 vCPUs (AMD EPYC).", "optB88-vdW single point on a slab, with a search for lower electronic states, 2 runs (72 to 73 atoms): 23 to 62 s each on 16 vCPUs (AMD EPYC).", "RPBE single point on a slab, with a search for lower electronic states, 2 runs (72 to 73 atoms): 31 to 32 s each on 16 vCPUs (AMD EPYC).", "rev-vdW-DF2 force constants of an adsorbate by finite differences in the DFT code (73 atoms): 100 s on 16 vCPUs (AMD EPYC)."]}